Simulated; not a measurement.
{"molecule": "Zr(CF3)(OMe)3", "what": "The cross section and rate for the ionisation of trimethoxo(trifluoromethyl)zirconium by electrons, with its polarisability, in the gas", "formula": "C4H9F3O3Zr", "ligands": {"CF3": "trifluoromethyl", "OMe": "methoxo"}, "about": "Each species is calculated as one molecule in vacuum, in its lowest form found. Molecules are chosen to fill series, and some have never been made.", "series": ["The ions of M(CF3)(OMe)3, in the gas", "The ions of Zr(OMe)3X, in the gas"], "method": {"structure": "The lowest form found of the neutral, a singlet, from starts that the learned potential OrbMol-v2 proposed. It was relaxed in ωB97X-D3(BJ), in PySCF.", "cross_section": "The binary-encounter-Bethe (BEB) model of Kim and Rudd (Phys. Rev. A 50, 3954), a formula with no fitted constant, on the binding and kinetic energies of Hartree–Fock orbitals from PySCF 2.15.1. Those are in def2-TZVP. The level with the largest share (99%) of the orbital that ωB97X-D3(BJ)'s ion lacks is moved to ωB97M-V's vertical ionisation energy, as is any that lies above that, and the others keep Hartree–Fock's energies, which are often too deep. The rates depend strongly on those levels, so they're rougher than the peak. It's the total over all the ions that a collision gives, but leaves out excitation followed by autoionisation. Orbitals of like energies are listed together. Atoms beyond Ne have that basis uncontracted, and SBKJC core potentials, after Huo and Kim (Chem. Phys. Lett. 319, 576). Ionisation from those cores is left out.", "on_G₀W₀'s_levels": "The same sum, on ωB97X-D3(BJ)'s orbitals in that basis, with their binding energies from PySCF's G₀W₀ (density-fitted, by analytic continuation), and with no level moved. Each estimates a band of the photoelectron spectrum, without spin–orbit coupling, though beyond about 20 eV a real band often breaks up into satellites. Levels that DFT puts deeper than 40 eV only keep DFT's energies, and are marked so. A level's make-up is Löwdin's, in the free atoms' orbitals.", "dipole_and_polarisability": "ωB97M-V without its VV10 term, in PySCF, with all electrons in x2c-TZVPPall and diffuse functions. The polarisability is the electronic part alone, from the dipole in small static fields."}, "checks_against_measurements": ["On 1 measured peak cross section of a transition metal's compound, BEB on Hartree–Fock's levels is off by 0.30 Å² (2.0%), but that is too few to judge. BEB on G₀W₀'s levels is off by 9.7%.", "The rates, and the cross sections away from the peak, aren't checked.", "On 23 measured first photoelectron bands of transition metals' compounds (mostly closed shells), G₀W₀ is off by a mean of 0.25 eV (2.6%) and at most 0.7 eV, which passes the limit of 5% that was set beforehand. Their deeper levels aren't checked.", "On 16 measured polarisabilities (of hydrides, halides, three metallocenes and OsO4), ωB97M-V is off by a mean of 0.31 Å³ (3.6%), which passes the limit of 6% that was set beforehand, as do its trends. It had no case like this one, so this counts as unchecked."], "doubts": ["Some of these results are doubtful; see the notes after them."], "vertical_ionisation_energy_eV": {"ωB97M-V": 9.97, "PBE0-D3(BJ)": 9.53, "r²SCAN-D4": 9.03, "B2GP-PLYP-D3(BJ)": 9.85}, "Hartree–Fock_orbitals_[binding_eV,kinetic_eV,electrons]": [[11.7, 60.9, 2, "moved to the ionisation energy"], [12.2, 53.6, 2], [12.5, 50.2, 6], [13.0, 46.2, 4], [16.5, 93.8, 2], [16.8, 75.3, 4], [16.9, 57.8, 4], [17.1, 36.4, 8], [17.5, 44.1, 4], [17.5, 50.6, 2], [18.1, 84.0, 4], [20.4, 66.4, 2], [20.7, 75.1, 4], [24.8, 78.1, 2], [24.9, 44.3, 6], [35.7, 70.4, 6], [42.3, 41.9, 2], [43.0, 101.6, 4], [43.2, 46.4, 4], [45.4, 91.9, 2], [69.7, 27.7, 2], [308.1, 436.2, 8], [559.4, 794.4, 6], [715.4, 1013.4, 6]], "BEB_cross_section_Å²": {"10 eV": 0.0028, "12 eV": 0.18, "15 eV": 1.28, "20 eV": 4.31, "30 eV": 10.6, "50 eV": 17.1, "70 eV": 19.4, "100 eV": 20.1, "200 eV": 17.4, "500 eV": 11.0, "1000 eV": 6.83}, "its_peak": {"eV": 96, "Å²": 20.1}, "BEB_rate_coefficient_for_Maxwellian_electrons_m³_per_s": {"kT = 2 eV": {"value": 1.9e-16, "with_the_methods'_highest_and_lowest_ionisation_energies": [1.9e-16, 2.6e-16]}, "kT = 3 eV": {"value": 2e-15, "with_the_methods'_highest_and_lowest_ionisation_energies": [2e-15, 2.3e-15]}, "kT = 5 eV": {"value": 1.6e-14, "with_the_methods'_highest_and_lowest_ionisation_energies": [1.6e-14, 1.7e-14]}, "kT = 10 eV": {"value": 1e-13, "with_the_methods'_highest_and_lowest_ionisation_energies": [1e-13, 1.1e-13]}}, "on_G₀W₀'s_levels": {"G₀W₀_levels_[binding_eV,kinetic_eV,electrons,make-up]": [[10.1, 65.8, 2, "36% F 2p, 24% C 2p"], [10.7, 57.6, 2, "75% O 2p"], [11.1, 53.4, 6, "65% O 2p"], [11.7, 48.6, 4, "54% O 2p"], [14.0, 95.8, 2, "100% F 2p"], [14.5, 91.2, 4, "98% F 2p"], [15.5, 41.5, 4, "40% C 2p, 33% O 2p"], [15.5, 84.7, 4, "99% F 2p"], [15.7, 34.4, 8, "46% C 2p, 26% O 2p"], [15.9, 45.9, 4, "43% O 2p, 29% C 2p"], [15.9, 52.4, 2, "54% O 2p, 23% C 2p"], [17.6, 62.2, 2, "66% F 2p, 25% C 2p"], [18.6, 76.7, 4, "76% F 2p"], [21.9, 82.5, 2, "59% F 2p, 20% C 2s"], [22.2, 46.2, 6, "36% C 2s, 31% H 1s"], [30.3, 71.1, 6, "61% O 2s"], [36.6, 106.2, 4, "84% F 2s"], [37.6, 56.9, 2, "68% Zr 4p, 21% F 2s"], [37.9, 41.1, 4, "89% Zr 4p"], [38.5, 74.9, 2, "50% F 2s, 28% Zr 4p"], [61.2, 27.8, 2, "96% Zr 4s", "DFT's"], [281.9, 435.7, 8, "99% C 1s", "DFT's"], [523.0, 793.8, 6, "100% O 1s", "DFT's"], [673.6, 1012.8, 6, "100% F 1s", "DFT's"]], "BEB_cross_section_Å²": {"12 eV": 0.486, "15 eV": 2.13, "20 eV": 6.6, "30 eV": 14.0, "50 eV": 21.1, "70 eV": 23.4, "100 eV": 23.9, "200 eV": 20.3, "500 eV": 12.6, "1000 eV": 7.81}, "its_peak": {"eV": 90, "Å²": 23.9}, "BEB_rate_coefficient_for_Maxwellian_electrons_m³_per_s": {"kT = 2 eV": 3.4e-16, "kT = 3 eV": 3.2e-15, "kT = 5 eV": 2.4e-14, "kT = 10 eV": 1.4e-13}, "agreement": "Its first level, at 10.14 eV, is 2% above ωB97M-V's vertical ionisation energy. Its peak is 19% above that on Hartree–Fock's levels, and its rate at kT = 3 eV is 63% above theirs."}, "in_ωB97M-V": {"dipole_moment_D": 5.38, "mean_polarisability_Å³": 16.6}, "atoms_in_ωB97X-D3(BJ)_Å": "Zr 0.000 0.000 0.000; F -1.887 2.154 1.269; C -1.709 0.798 1.364; F -2.934 0.249 1.085; F -1.493 0.551 2.696; C 2.796 1.452 1.017; O 1.580 0.870 0.634; H 2.632 2.155 1.850; H 3.509 0.677 1.348; H 3.243 2.005 0.174; C -0.759 0.845 -3.109; O -0.499 0.517 -1.772; H 0.038 1.494 -3.511; H -0.817 -0.067 -3.728; H -1.719 1.382 -3.186; C 0.093 -3.286 0.389; O 0.004 -1.892 0.272; H -0.052 -3.768 -0.593; H 1.080 -3.580 0.785; H -0.684 -3.656 1.078", "notes_on_the_results": {"doubts": ["ωB97M-V probably spreads the hole over the fluorines too widely. For 112 smaller fluorides where r²SCAN is similarly low, its vertical ionisation energy was a median 0.31 eV (2%) below CCSD(T)'s, and mostly 0.1 to 0.5 eV."]}, "run_times": ["ωB97X-D3(BJ) relaxations of a neutral species, with its vibrations, and its single points in four functionals and with spin–orbit coupling, and its ions at that structure, its Hartree–Fock orbitals and its dipole in small fields, in PySCF (20 atoms): 1,081 s on 16 vCPUs (AMD EPYC).", "ωB97X-D3(BJ) single points of a neutral and its cation, with the neutral's Hartree–Fock orbitals and G0W0 levels, in PySCF (20 atoms): 357 s on 16 vCPUs (AMD EPYC)."]}